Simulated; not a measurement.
{"material": "amorphous SiO₂/largely crystalline HfO₂ with an oxide layer of B, at 10.9×10¹⁴ cations/cm²", "family": "thinner and thicker dipole layers between amorphous silica and largely crystalline hafnia", "design": {"dopant": "B", "codopant": null, "share": 50, "cations": 12}, "added_cations_1e14_per_cm2": {"B": 10.88}, "method": "Learned potentials made this structure. NEP89 quenched the two films, and PET-MAD relaxed them, and then, with every mass set to 25 u, melted the middle of the stack at 5000 K, held it at 3200 K for 4.5 ps, cooled it to 1400 K in 9 ps and then to 100 K, and relaxed it. r²SCAN at 500 eV (PAW, Γ point, dipole correction) then relaxed it for up to 12 steps, towards 0.12 eV/Å. Atoms tagged 0 stayed where the potentials put them, and those tagged 2 moved as one body. The undoped stacks' and crystalline oxides' values were calculated beforehand in the DFT code, with the same PAW files. A threshold shift is the vacuum step of a blank, which is the same stack with a layer of HfO₂, less this stack's. The blank's layer has as many cations as this one. What HSE06 adds to the blank is taken from a blank with eight. No cell was tested for whether bonds still join the silica to the hafnia.", "check_against_measurements": "At this dose the method failed its check. With La, Al and Y, mean shifts from the blank were 0.37 V off, where predicting no shift gives 0.29, though the three came out in the measured order. From the stack with no layer, which wasn't the check's zero, they were 0.20 V off. The measured values were interpolated or scaled from other doses, and the other elements and quantities are unchecked at this one. No measured shift was compared for B.", "limits": "There is no silicon channel, gate metal or fixed charge, and the layer was put at the interface by hand. The potentials have no explicit long-range electrostatics. PET-MAD's energies favour large dipoles more than r²SCAN's do, so it probably exaggerates differences between layers. The slab's free faces can set its gap. The melt's height is fixed by an assumed volume for each oxide, which the added thickness mostly repeats.", "note": "This is one small glass. Its step scatters from glass to glass by 0.6 to 1.2 V, depending on the layer, so only the mean of many is a prediction. A state's shares are as the DFT code divides it among the atoms, and another division would give other shares.", "zero_of_the_shifts": "The blank only adds HfO₂ to HfO₂, which should shift nothing, yet its vacuum step lies 0.41 ± 0.05 V from that of the stack with no layer, for an unknown cause. So the zero of these shifts is unsure by about that much, and those from the blank were mostly more negative than the measured ones. This layer's mean shift is negative from the blank and positive from the stack with no layer, so the calculation doesn't show which way it moves a threshold.", "threshold_shift_of_all_cells_V": {"mean": -0.184, "standard_error": 0.105, "cells": 127, "mean_from_the_stack_with_no_layer": 0.22}, "r2SCAN": {"vacuum_step_hafnia_less_silica_eV": -2.019, "slab_gap_eV": 4.055, "highest_filled_state_shares": {"O": 0.95, "Si": 0.0, "Hf": 0.03, "B": 0.03}, "lowest_empty_state_shares": {"O": 0.39, "Si": 0.0, "Hf": 0.6, "B": 0.0}, "threshold_shift_V": 0.666, "largest_force_left_eV_per_angstrom": 0.103, "dopants": {"B": {"effective_coordination_number": 2.98, "oxygen_bond_angstrom": 1.371, "share_of_its_oxygens_on_Si": 0.45, "share_of_its_oxygens_on_Hf": 0.39}}, "Si_O_Si_bridges": 41, "oxygens_on_one_Si": 14, "O_O_bonds": 0}, "structure_from_the_learned_potentials": {"cell_angstrom": [10.5, 10.5, 30.0], "elements": "O O O O Si Si O Si Si Si Si O O Si O O O O Si O O O Si O O O Si Si O Si Si Si Si O O O O Si O O O Si O Si O O O O Si O O O O O O Si Si O Si O O O O O Si O O O O Si O O Hf O O O O O O O O O O O O O O Hf O Hf O Hf O O Hf O O O O O Hf Hf O Hf O O O O O Hf O Hf Hf Hf O Hf O Hf O Hf O O O O O O Hf Hf Hf O Hf O O O Hf Hf Hf O O O O Hf Hf O O O O B O O O O O O B O O B O B B B O O O O B B O B B B B O", "tags": "111001101011111101001001001001000101011101111011100000110100111010100101112111121122211222112212121121212222222112221212121211122212112121121112111111111111111111111111111111", "positions_angstrom": [[1.575, 2.834, 10.489], [9.16, 7.106, 10.842], [10.359, 2.456, 12.061], [1.158, 9.436, 7.456], [10.282, 9.322, 8.262], [4.707, 1.145, 12.273], [1.646, 2.351, 14.901], [3.871, 9.848, 6.77], [9.407, 2.935, 13.282], [7.702, 5.45, 6.722], [4.244, 0.095, 9.61], [4.566, 6.942, 11.353], [1.318, 5.466, 11.2], [9.284, 8.712, 11.063], [4.073, 8.479, 13.526], [7.87, 2.814, 12.82], [6.388, 6.367, 6.522], [5.89, 0.022, 12.444], [8.786, 3.986, 9.115], [4.925, 8.612, 6.6], [10.248, 4.443, 9.487], [4.45, 1.598, 9.092], [5.206, 7.167, 7.283], [7.564, 1.097, 10.752], [5.641, 7.363, 8.848], [8.546, 9.056, 5.682], [4.117, 6.958, 12.926], [4.771, 2.083, 7.578], [7.656, 3.997, 5.987], [1.266, 4.389, 10.023], [1.164, 9.407, 5.844], [3.706, 4.853, 8.178], [9.131, 0.048, 6.085], [4.795, 5.018, 9.432], [3.899, 6.18, 7.243], [7.824, 3.595, 10.361], [9.299, 10.493, 7.715], [7.162, 2.538, 11.394], [3.647, 2.038, 16.354], [4.957, 5.9, 13.819], [9.624, 7.906, 7.802], [1.087, 9.662, 12.168], [2.596, 6.46, 13.141], [6.714, 10.253, 11.06], [5.694, 9.911, 9.843], [0.422, 7.996, 5.436], [1.208, 0.608, 11.398], [6.927, 6.16, 10.782], [5.479, 6.355, 10.118], [3.931, 3.467, 7.347], [6.352, 2.299, 7.446], [4.395, 0.877, 6.535], [0.125, 0.099, 5.379], [2.744, 9.601, 5.585], [9.988, 9.384, 12.368], [0.279, 1.845, 15.639], [9.46, 7.758, 6.166], [1.518, 8.194, 11.493], [7.792, 2.586, 6.793], [8.871, 6.288, 5.946], [5.538, 2.467, 11.705], [3.876, 1.403, 13.643], [7.715, 9.035, 11.17], [8.246, 1.367, 5.803], [3.269, 2.41, 14.802], [8.867, 2.793, 8.004], [9.583, 2.032, 14.587], [2.251, 5.004, 8.877], [7.91, 5.144, 8.327], [1.324, 6.715, 12.204], [3.472, 9.816, 8.358], [10.169, 9.36, 9.855], [2.152, 2.661, 19.394], [1.921, 6.174, 16.802], [1.629, 9.471, 24.619], [10.238, 8.425, 15.677], [0.632, 9.32, 20.709], [5.901, 2.664, 20.971], [0.571, 7.318, 19.155], [6.872, 5.972, 24.621], [3.38, 9.571, 20.844], [3.713, 4.368, 18.796], [1.944, 7.72, 22.802], [9.687, 9.475, 24.569], [9.683, 5.98, 24.576], [1.487, 0.722, 19.221], [8.337, 2.422, 20.894], [5.724, 0.723, 24.19], [4.474, 4.23, 22.609], [8.316, 5.976, 23.099], [6.005, 6.054, 20.311], [4.68, 7.636, 20.534], [4.474, 0.723, 22.604], [7.199, 4.225, 22.806], [7.683, 5.844, 18.706], [7.198, 0.724, 22.805], [3.535, 5.924, 21.085], [4.43, 5.983, 24.567], [8.873, 5.857, 20.716], [8.028, 2.885, 16.988], [5.728, 4.224, 24.193], [2.048, 9.171, 19.14], [7.198, 7.724, 22.808], [4.815, 4.43, 20.48], [1.947, 0.723, 22.802], [9.726, 0.724, 22.615], [9.686, 2.474, 24.57], [6.873, 9.474, 24.621], [1.944, 4.226, 22.796], [3.062, 9.472, 23.086], [4.431, 9.475, 24.559], [10.184, 0.564, 20.425], [9.714, 7.82, 20.512], [0.481, 0.722, 24.196], [9.725, 4.226, 22.616], [5.723, 7.724, 24.194], [4.54, 8.018, 16.581], [0.482, 4.223, 24.197], [8.233, 7.825, 19.139], [0.479, 7.721, 24.2], [0.346, 0.293, 15.954], [1.628, 5.969, 24.62], [8.566, 9.546, 20.987], [1.628, 2.476, 24.613], [3.339, 2.465, 20.957], [1.21, 4.423, 19.557], [4.748, 0.719, 20.441], [3.064, 5.974, 23.088], [8.314, 9.474, 23.098], [4.431, 2.475, 24.558], [10.065, 4.1, 20.476], [6.872, 2.474, 24.617], [6.718, 1.074, 19.654], [4.085, 1.688, 18.679], [8.316, 2.474, 23.096], [0.199, 7.07, 17.143], [3.063, 2.476, 23.083], [3.43, 7.513, 19.011], [5.778, 9.359, 20.183], [9.726, 7.721, 22.615], [9.179, 3.918, 18.711], [3.702, 5.995, 17.539], [7.513, 9.722, 19.026], [4.473, 7.722, 22.606], [6.032, 6.77, 17.791], [9.143, 0.315, 18.776], [4.597, 5.122, 16.034], [7.063, 2.124, 20.47], [3.154, 9.594, 15.456], [0.892, 9.083, 17.482], [1.976, 9.721, 13.507], [10.437, 2.741, 17.008], [3.733, 0.427, 11.137], [0.004, 6.632, 13.14], [5.79, 8.004, 17.234], [6.557, 4.068, 18.537], [8.325, 5.779, 12.601], [8.109, 6.378, 11.394], [3.475, 9.796, 17.779], [6.796, 3.096, 17.592], [9.568, 5.641, 13.166], [0.893, 1.945, 11.328], [8.994, 6.067, 17.27], [3.79, 3.842, 14.252], [5.833, 2.253, 17.133], [9.861, 4.435, 13.72], [0.303, 9.489, 16.289], [3.732, 9.193, 16.621], [0.531, 2.373, 20.786], [9.233, 3.183, 17.548], [4.531, 1.99, 17.395], [3.094, 9.228, 14.139], [4.45, 4.961, 14.707], [6.54, 9.111, 17.369]]}, "structure_after_r2SCAN": {"cell_angstrom": [10.5, 10.5, 30.0], "elements": "O O O O Si Si O Si Si Si Si O O Si O O O O Si O O O Si O O O Si Si O Si Si Si Si O O O O Si O O O Si O Si O O O O Si O O O O O O Si Si O Si O O O O O Si O O O O Si O O Hf O O O O O O O O O O O O O O Hf O Hf O Hf O O Hf O O O O O Hf Hf O Hf O O O O O Hf O Hf Hf Hf O Hf O Hf O Hf O O O O O O Hf Hf Hf O Hf O O O Hf Hf Hf O O O O Hf Hf O O O O B O O O O O O B O O B O B B B O O O O B B O B B B B O", "tags": "111001101011111101001001001001000101011101111011100000110100111010100101112111121122211222112212121121212222222112221212121211122212112121121112111111111111111111111111111111", "positions_angstrom": [[1.64, 2.751, 10.384], [9.236, 7.056, 10.881], [10.411, 2.36, 11.902], [1.158, 9.436, 7.456], [10.282, 9.322, 8.262], [4.875, 1.097, 12.215], [2.015, 2.42, 14.77], [3.871, 9.848, 6.77], [9.558, 2.759, 13.213], [7.702, 5.45, 6.722], [4.299, 0.081, 9.581], [4.533, 6.849, 11.216], [1.403, 5.328, 11.254], [9.386, 8.661, 11.063], [4.247, 8.441, 13.284], [8.002, 2.606, 12.819], [6.388, 6.367, 6.522], [6.062, -0.011, 12.345], [8.786, 3.986, 9.115], [4.925, 8.612, 6.6], [10.262, 4.42, 9.5], [4.45, 1.598, 9.092], [5.206, 7.167, 7.283], [7.672, 1.085, 10.621], [5.641, 7.363, 8.848], [8.546, 9.056, 5.682], [4.216, 6.895, 12.798], [4.771, 2.083, 7.578], [7.656, 3.997, 5.987], [1.29, 4.328, 10.008], [1.164, 9.407, 5.844], [3.706, 4.853, 8.178], [9.131, 0.048, 6.085], [4.866, 4.967, 9.368], [3.899, 6.18, 7.243], [7.879, 3.616, 10.398], [9.299, 10.493, 7.715], [7.283, 2.475, 11.37], [4.052, 2.115, 16.295], [5.205, 5.92, 13.61], [9.624, 7.906, 7.802], [1.212, 9.582, 12.159], [2.717, 6.398, 13.165], [6.835, 10.234, 10.931], [5.775, 9.922, 9.743], [0.422, 7.996, 5.436], [1.324, 0.523, 11.362], [6.973, 6.171, 10.791], [5.539, 6.3, 10.066], [3.931, 3.467, 7.347], [6.352, 2.299, 7.446], [4.395, 0.877, 6.535], [0.125, 0.099, 5.379], [2.744, 9.601, 5.585], [10.105, 9.321, 12.373], [0.688, 1.812, 15.48], [9.46, 7.758, 6.166], [1.588, 8.08, 11.52], [7.792, 2.586, 6.793], [8.871, 6.288, 5.946], [5.662, 2.436, 11.655], [4.164, 1.358, 13.638], [7.828, 9.022, 11.083], [8.246, 1.367, 5.803], [3.628, 2.444, 14.731], [8.867, 2.793, 8.004], [9.958, 1.813, 14.444], [2.251, 5.004, 8.877], [7.91, 5.144, 8.327], [1.418, 6.6, 12.237], [3.472, 9.816, 8.358], [10.257, 9.318, 9.856], [2.976, 2.681, 19.144], [2.813, 6.242, 16.517], [2.601, 9.485, 24.339], [11.02, 8.42, 15.514], [1.532, 9.32, 20.435], [6.849, 2.686, 20.691], [1.474, 7.247, 18.93], [7.844, 5.987, 24.342], [4.3, 9.605, 20.57], [4.436, 4.382, 18.565], [2.916, 7.735, 22.522], [10.659, 9.49, 24.29], [10.655, 5.994, 24.297], [2.36, 0.742, 18.977], [9.267, 2.374, 20.606], [6.696, 0.737, 23.911], [5.446, 4.244, 22.329], [9.288, 5.99, 22.82], [6.901, 6.084, 20.03], [5.601, 7.651, 20.255], [5.446, 0.737, 22.324], [8.171, 4.239, 22.526], [8.46, 5.887, 18.413], [8.17, 0.738, 22.526], [4.459, 5.942, 20.796], [5.402, 5.997, 24.287], [9.769, 5.877, 20.497], [8.52, 3.177, 16.618], [6.7, 4.239, 23.914], [2.938, 9.181, 18.883], [8.17, 7.739, 22.529], [5.689, 4.408, 20.164], [2.919, 0.737, 22.522], [10.698, 0.739, 22.336], [10.658, 2.488, 24.291], [7.845, 9.489, 24.342], [2.916, 4.241, 22.517], [4.034, 9.486, 22.806], [5.403, 9.49, 24.279], [11.089, 0.576, 20.158], [10.614, 7.813, 20.232], [1.453, 0.737, 23.917], [10.697, 4.241, 22.337], [6.695, 7.738, 23.915], [5.356, 8.126, 16.212], [1.454, 4.238, 23.918], [9.102, 7.82, 18.867], [1.451, 7.736, 23.92], [0.932, 0.309, 15.909], [2.6, 5.984, 24.34], [9.481, 9.559, 20.708], [2.6, 2.491, 24.333], [4.258, 2.538, 20.686], [1.837, 4.336, 19.02], [5.66, 0.74, 20.17], [4.036, 5.988, 22.809], [9.286, 9.489, 22.818], [5.403, 2.489, 24.278], [10.818, 4.069, 20.146], [7.844, 2.488, 24.338], [7.609, 1.109, 19.316], [4.914, 1.675, 18.464], [9.288, 2.488, 22.817], [1.056, 7.039, 16.921], [4.035, 2.49, 22.804], [4.333, 7.544, 18.741], [6.704, 9.392, 19.947], [10.698, 7.736, 22.336], [9.659, 3.949, 18.504], [4.56, 5.995, 17.299], [8.402, 9.731, 18.749], [5.445, 7.737, 22.326], [6.811, 6.84, 17.468], [10.03, 0.316, 18.521], [5.387, 5.05, 15.796], [7.98, 2.118, 20.168], [3.587, 9.509, 15.296], [1.657, 9.076, 17.333], [2.184, 9.695, 13.45], [10.859, 2.763, 16.787], [3.849, 0.38, 11.136], [0.091, 6.479, 13.163], [6.581, 8.093, 16.916], [7.089, 4.181, 18.267], [8.418, 5.626, 12.554], [8.177, 6.314, 11.396], [4.299, 9.827, 17.494], [7.29, 3.284, 17.241], [9.658, 5.48, 13.132], [0.979, 1.848, 11.224], [9.841, 6.052, 17.035], [4.155, 3.859, 14.175], [6.355, 2.434, 16.736], [9.957, 4.266, 13.67], [1.027, 9.495, 16.162], [4.44, 9.2, 16.322], [1.42, 2.421, 20.545], [9.707, 3.305, 17.278], [5.128, 2.056, 17.151], [3.347, 9.189, 13.987], [4.925, 4.938, 14.533], [7.36, 9.168, 17.117]]}, "run_times": ["melt and quench of 2 cells with the learned potential PET-MAD, 64 runs (174 atoms): 2,327 to 4,877 s each on 4 vCPUs (AMD EPYC, Intel Xeon).", "r²SCAN relaxation, 128 runs (174 atoms): 106 to 581 s each on 16 vCPUs (AMD EPYC, Intel Xeon).", "HSE06 single point, 4 runs (174 atoms): 406 to 969 s each on 16 vCPUs (AMD EPYC, Intel Xeon)."]}